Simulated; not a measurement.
{"formula": "Ni6Cu5Sn", "space_group": "Cmmm", "property": "relaxed structure and formation energy", "method": {"name": "r²SCAN", "program": "dft", "known_error": "On magnetic metals in our tests, it missed measured formation enthalpies by 0.08 eV per atom and volumes by 2% on average. Its competing phases and elements may have used any of our builds. Put on one zero, their energies agreed within 0.13 meV per atom in nine of ten, but about one magnetic run in fifty ended in another state."}, "notes": ["A learned potential took the relaxation's first steps, and DFT finished it. No distortion of lower symmetry was looked for, except any that an order of spins or orbitals brings, so the crystal may be unstable against one.", "The values with spin–orbit coupling rest on a further run, with no atom moved and the spins started along c. All the others leave it out.", "The hull is built from a list of measured and predicted phases of these elements, in the same method. Most of those were relaxed by a learned potential and then loosely by DFT, which in a few left the potential's cell as it was.", "In our tests the cohesive energies of 22 transition metals missed by 0.4 eV per atom on average, and a compound carries its elements' errors in proportion.", "The states at the Fermi level are averaged over about 0.1 eV.", "A label such as Ni1 counts that element's sites, in the structure's order.", "The formation energy is relative to ferromagnetic fcc Ni, fcc Cu and grey Sn.", "Our list of phases has no other structure of this formula, so none was compared.", "r²SCAN puts grey tin, the reference for Sn, about 0.1 eV per atom too far below white tin, the metal (against the real difference in Mehl et al., arXiv:2010.07168). So a metal's formation energy can be about 0.1 eV too high for each Sn atom, as our fit to measured intermetallics also finds, with a wide scatter. That changes its energy above the hull only where elemental Sn is a competing phase."], "caution": "Some of these results are doubtful; see the notes after them.", "values": {"formation_energy_eV_per_atom": 0.021, "energy_above_hull_meV_per_atom": 66, "cohesive_energy_eV_per_atom": 4.2, "band_gap_eV": 0.0, "states_at_fermi_level_per_eV_per_atom": 0.61, "unenhanced_sommerfeld_coefficient_mJ_per_K2_per_mol_of_atoms": 1.43, "density_g_per_cm3": 9.45, "volume_Å3_per_atom": 11.55, "magnetic_order": "ferromagnetic", "kind_of_order_is_decided_in_this_method": false, "net_moment_μB_per_formula_unit": 0.44, "formation_energy_with_spin_orbit_eV_per_atom": 0.021, "band_gap_with_spin_orbit_eV": 0.0, "dimensions_of_bonding": 3, "is_polar": false, "nearest_neighbours_Å": {"Ni–Cu": 2.44, "Ni–Sn": 2.56}, "neighbours": {"Ni1": "6 Cu (2 at 2.45, 2 at 2.46 and 2 at 2.62 Å), 2 Sn at 2.56 Å and 4 Ni at 2.63 Å [cuboctahedron]", "Ni2": "7 Cu at 2.44 to 2.55 Å, 4 Ni (2 at 2.56 and 2 at 2.63 Å) and 1 Sn at 2.57 Å [cuboctahedron]", "Cu1": "8 Ni (4 at 2.46 and 4 at 2.49 Å) and 4 Cu at 2.61 Å [cuboctahedron]", "Cu2": "8 Ni (2 at 2.44, 2 at 2.45 and 4 at 2.47 Å) and 4 Cu at 2.61 Å [cuboctahedron]", "Cu3": "8 Ni (2 at 2.46, 4 at 2.55 and 2 at 2.62 Å), 2 Cu at 2.49 Å and 2 Sn at 2.67 Å [cuboctahedron]", "Sn": "8 Ni (4 at 2.56 and 4 at 2.57 Å) and 4 Cu at 2.67 Å [cuboctahedron]"}, "shortest_distances_of_other_pairs_Å": {"Sn–Sn": 3.7}, "lowest_mixture_of_other_formulas": [{"formula": "Cu", "share_of_atoms": 0.417}, {"formula": "Ni", "share_of_atoms": 0.375}, {"formula": "Ni3Sn2", "space_group": "Pnma", "share_of_atoms": 0.208, "formation_energy_eV_per_atom": -0.215, "structure_is_from": "the Materials Project"}], "energy_above_that_mixture_meV_per_atom": 66}, "structure": {"cell": {"a": 3.697, "b": 11.052, "c": 6.785}, "sites": [["Ni", "4k", 0, 0, 0.2396], ["Ni", "8n", 0, 0.3303, 0.241], ["Cu", "2b", 0.5, 0, 0], ["Cu", "4i", 0, 0.1664, 0], ["Cu", "4j", 0, 0.1746, 0.5], ["Sn", "2c", 0.5, 0, 0.5]], "relaxed_in": "r²SCAN", "before_relaxation": {"source": "a calculated one from the Alexandria database", "space_group": "Cmmm", "cell": {"a": 3.735, "b": 11.145, "c": 6.92}, "sites": [["Ni", "4k", 0, 0, 0.2404], ["Ni", "8n", 0, 0.3305, 0.2413], ["Cu", "2b", 0.5, 0, 0], ["Cu", "4i", 0, 0.1663, 0], ["Cu", "4j", 0, 0.1745, 0.5], ["Sn", "2c", 0.5, 0, 0.5]]}}, "notes_on_the_results": {"notes": ["The magnetic order is undecided, since the lowest states are too close to rank with confidence. DFT often gives a metal weak moments that the real one lacks, so this one's may not be real.", "Its states at the Fermi level have no value with spin–orbit coupling, since the ground state and the further runs with it and without it don't all have the same net moment, which may or may not be the coupling's doing."]}, "run_times": {"relaxation_and_ground_state": ["The learned potential PET-OMat, first guess at the structure, which DFT may not use (12 atoms): 9 s on 4 vCPUs (AMD EPYC).", "r²SCAN single point, 7 runs (12 atoms): from 14 s (72 k-points, spin-polarised) to 2.1 min (240 k-points, spin-polarised, light settings) on 4 vCPUs (Intel Xeon), summing to 6.7 min.", "r²SCAN single point, 5 runs: from 14 s (12 atoms, 320 k-points, spin-polarised, light settings) to 25 s (24 atoms, 120 k-points, spin-polarised, light settings) on 16 vCPUs, summing to 94 s.", "r²SCAN relaxation, 2 runs (12 atoms, spin-polarised): 14 s (300 k-points, 5 steps) and 94 s (750 k-points, 4 steps) on 16 vCPUs.", "r²SCAN single point with band energies (12 atoms, 750 k-points, bands at 275 k-points, spin-polarised): 29 s on 16 vCPUs (AMD EPYC).", "r²SCAN single point with density of states (12 atoms, 144 k-points, 1,152-point k-mesh for the density of states, spin-polarised): 14 s on 16 vCPUs (AMD EPYC).", "r²SCAN+SOC single point with density of states (12 atoms, 144 k-points, 1,152-point k-mesh for the density of states): 40 s on 16 vCPUs (AMD EPYC).", "Together these used 1.7 vCPU-hours."]}}